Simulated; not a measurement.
{"formula": "FrKSb3", "space_group": "Fmmm", "property": "relaxed structure and formation energy", "method": {"name": "r²SCAN+rVV10", "program": "dft", "known_error": "On compounds with a large volume per atom in our tests, it missed measured formation enthalpies by 0.06 eV per atom and volumes by 1.7% on average."}, "notes": ["A learned potential took the relaxation's first steps, and DFT finished it. No distortion of lower symmetry was looked for, except any that an order of spins or orbitals brings, so the crystal may be unstable against one.", "The values with spin–orbit coupling rest on a further run, with no atom moved. All the others leave it out.", "The hull is built from a list of measured and predicted phases of these elements, in the same method. Most of those were relaxed by a learned potential and then loosely by DFT, which in a few left the potential's cell as it was.", "A label such as Sb1 counts that element's sites, in the structure's order.", "Our list of phases has no other structure of this formula, so none was compared.", "Nearly all the compounds of Fr from which the hull is built are copies of like elements' compounds, so a missing competing phase is likelier than usual.", "Francium has no stable isotope, so this crystal is radioactive."], "caution": "Some of these results are doubtful; see the notes after them.", "values": {"formation_energy_eV_per_atom": -0.436, "energy_above_hull_meV_per_atom": 36, "band_gap_eV": 0.0, "states_at_fermi_level_per_eV_per_atom": 0.03, "unenhanced_sommerfeld_coefficient_mJ_per_K2_per_mol_of_atoms": 0.07, "density_g_per_cm3": 4.77, "volume_Å3_per_atom": 43.71, "magnetic_order": "none", "formation_energy_with_spin_orbit_eV_per_atom": -0.444, "band_gap_with_spin_orbit_eV": 0.0, "states_at_fermi_level_with_spin_orbit_per_eV_per_atom": 0.04, "dimensions_of_bonding": 3, "is_polar": false, "nearest_neighbours_Å": {"Sb–Sb": 2.78, "K–Sb": 3.69, "Fr–Sb": 3.96}, "neighbours": {"Fr": "8 Sb (4 at 3.96 and 4 at 4.10 Å) and 2 Fr at 4.51 Å", "K": "10 Sb (2 at 3.69, 4 at 3.80 and 4 at 3.82 Å) and 2 K at 4.53 Å", "Sb1": "2 Sb at 2.79 Å (125° apart), 2 K at 3.69 Å and 4 Fr at 3.96 Å", "Sb2": "2 Sb at 2.78 and 2.79 Å (117° apart), 4 K (2 at 3.80 and 2 at 3.82 Å) and 2 Fr at 4.10 Å [1 more Sb at 4.08 Å]"}, "lowest_mixture_of_other_formulas": [{"formula": "FrSb2", "space_group": "C2/m", "share_of_atoms": 0.6, "formation_energy_eV_per_atom": -0.41, "structure_is_by_analogy": true}, {"formula": "KSb", "space_group": "P2_1/c", "share_of_atoms": 0.4, "formation_energy_eV_per_atom": -0.567, "structure_is_from": "the Materials Project"}], "energy_above_that_mixture_meV_per_atom": 36}, "structure": {"cell": {"a": 9.024, "b": 10.897, "c": 17.782}, "sites": [["Fr", "8f", 0.25, 0.25, 0.25], ["K", "8h", 0, 0.2342, 0], ["Sb", "8i", 0, 0, 0.1503], ["Sb", "16n", 0.2259, 0, 0.4219]], "relaxed_in": "r²SCAN+rVV10", "before_relaxation": {"source": "a guess, made by putting other elements into another crystal's structure, with its cell estimated from like compounds, by learned potentials and a fit to DFT's volumes", "space_group": "Fmmm", "cell": {"a": 9.598, "b": 10.688, "c": 18.155}, "sites": [["Fr", "8f", 0.25, 0.25, 0.25], ["K", "8h", 0, 0.2397, 0], ["Sb", "8i", 0, 0, 0.1509], ["Sb", "16n", 0.2415, 0, 0.4232]]}}, "notes_on_the_results": {"notes": ["The states at the Fermi level are averaged over about 0.1 eV. Its bands overlap so little that this average may be what gives it most of them, so they and the Sommerfeld coefficient are only rough.", "The formation energy is relative to bcc Fr (a calculated form, as the solid has never been made), bcc K and rhombohedral Sb.", "The relaxed crystal is itself among the listed phases, one built by analogy with a form of CsKSb₃.", "No moments survive from a start with parallel spins.", "It has no gap, as the valence and conduction bands overlap, by at least 0.03 eV.", "With spin–orbit coupling it has no gap, as the valence and conduction bands overlap by at least 0.04 eV. Without it there is none, as they overlap by at least 0.03 eV. The two overlaps come from different k-points, so a change in them needn't all be the coupling's.", "Its bands, in r²SCAN+rVV10, touch or overlap only slightly, and that functional can close a real gap."]}, "run_times": {"relaxation_and_ground_state": ["The learned potential PET-MAD, first guess at the structure, which DFT may not use (10 atoms): 13 s on 4 vCPUs (Intel Xeon).", "r²SCAN+rVV10 single point, 2 runs (10 atoms): 30 s (75 k-points, light settings) and 99 s (32 k-points, spin-polarised) on 4 vCPUs (Intel Xeon).", "r²SCAN+rVV10 single point (10 atoms, 75 k-points, spin-polarised, light settings): 26 s on 16 vCPUs (Intel Xeon).", "r²SCAN+rVV10 relaxation, 2 runs (10 atoms): 32 s (192 k-points, 3 steps) and 69 s (96 k-points, 8 steps) on 16 vCPUs (AMD EPYC).", "r²SCAN+rVV10 single point with band energies, 3 runs (10 atoms, 135 k-points): from 13 s (bands at 23 k-points) to 20 s (bands at 97 k-points) on 16 vCPUs (AMD EPYC), summing to 46 s.", "r²SCAN+rVV10 single point with density of states (10 atoms, 63 k-points, 504-point k-mesh for the density of states): 12 s on 16 vCPUs (AMD EPYC).", "r²SCAN+rVV10+SOC single point with density of states (10 atoms, 63 k-points, 504-point k-mesh for the density of states): 2.1 min on 16 vCPUs (AMD EPYC).", "r²SCAN+rVV10+SOC single point with band energies (10 atoms, 63 k-points, bands at 10 k-points): 58 s on 16 vCPUs (AMD EPYC).", "Together these used 1.8 vCPU-hours."]}}